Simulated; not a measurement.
{"material": "amorphous Ti₄₂Ta₂₃Zr₁₉Al₁₆ oxide", "family": "amorphous high-κ oxides", "design": {"base": "Ti", "second": "Zr", "second_percent": 19, "third": "Al", "third_percent": 16, "fourth": "Ta", "fourth_percent": 23, "nitrogen": 0}, "nominal_atomic_percent": {"Al": 5.27, "O": 67.05, "Ta": 7.58, "Ti": 13.84, "Zr": 6.26}, "method": "One cell of this glass, which learned potentials quenched from the melt and DFT then relaxed. One cell's values scatter about the glass's. Springs kept the hot anions from pairing. So fast a quench leaves more disorder than a real glass has, and the composition may really crystallise or unmix. VASP then calculated the cells in r²SCAN+rVV10 at one k-point, without spin. A cell counts as relaxed if no force is over 0.15 eV/Å. A learned potential proposes how the ions follow a strain or a field, and directions in which it slides are pinned. That can leave one cell's modulus a fifth too high. The moduli are Voigt's averages, an upper bound. Neighbours are counted within 1.32 times the cation's usual distance to its three nearest anions, and their means are over the cations. The mean bond length averages each kind of bond's median. The formation energy is from the elements' crystals and molecules, whose runs had their own cutoff and k-meshes, with no correction. The electrons' responses are plain r²SCAN's. The spectrum is of independent electrons on a finer mesh, with the empty bands raised by HSE06's shift. Tauc's line is fitted where α is 30,000 to 200,000 per cm, and no gap is given where it ends well below the cells' lowest transitions. The index is at 633 nm, from ε∞ in a finite field, with that spectrum's dispersion.", "check_against_measurements": {"summary": "Against measurements on dense films and bulk glasses of oxides and oxynitrides, this method's mean error, and its root-mean-square error in a change, were: density 1% low and 5% (45 cases); Young's modulus 18% low and 21% (29 cases); index 1% high and 3% (34 cases); dielectric constant κ 3% low and 37% (76 cases); Tauc gap 13% low and 23% (31 cases, and 1 with no value). Over amorphous materials of all sorts, they were 1% high and 2% for 50 bond lengths, and 1% high and 13% for 53 coordination numbers. No formation energy or thermal conductivity was compared.", "properties": {"density": {"bar": "met", "least_change_taken_as_resolved": "12%"}, "Young's modulus": {"bar": "missed, with an error in a change of 21% (23% among films), against a bar of 11% and 64% for predicting no change", "least_change_taken_as_resolved": "26%"}, "refractive index": {"bar": "missed, with an error in a change of 4.1% among films, against a bar of 3.5% and 19% for predicting no change", "least_change_taken_as_resolved": "7%"}, "dielectric constant κ": {"bar": "missed, with an error in a change of 37% (45% among films), against a bar of 15% and 90% for predicting no change", "least_change_taken_as_resolved": "57%"}, "Tauc gap": {"bar": "missed, with an error in a change of 23%, against a bar of 9% and 39% for predicting no change", "least_change_taken_as_resolved": "26%"}, "mean bond length": {"bar": "missed, with an error in a change of 2.7% among films, against a bar of 2% and 22% for predicting no change", "least_change_taken_as_resolved": "4%"}, "mean coordination number": {"bar": "missed, with an error in a change of 13% (15% among films), against a bar of 10% and 69% for predicting no change", "least_change_taken_as_resolved": "17%"}}}, "atoms_in_the_cell": {"Al": 5, "O": 67, "Ta": 7, "Ti": 14, "Zr": 7}, "density_g_per_cm3": 5.149, "youngs_modulus_gpa": 124.067, "mean_coordination": 5.758, "mean_bond_length_angstrom": 1.984, "formation_energy_ev_per_atom": -3.281, "static_dielectric_constant": 20.814, "refractive_index": 2.188, "tauc_gap_ev": 4.169, "bulk_modulus_gpa": 102.415, "shear_modulus_gpa": 47.788, "electronic_dielectric_constant": 4.567, "hse06_gap_between_levels_at_gamma_ev": 3.945, "failures": [], "structure_from_the_learned_potential": {"cubic_cell_side_angstrom": 10.672, "positions_angstrom": {"Al": [[2.918, 4.577, 2.977], [1.116, 6.725, 0.702], [9.307, 6.495, 10.293], [5.396, 6.958, 3.445], [7.385, 8.9, 6.825]], "O": [[4.128, 8.094, 4.044], [0.068, 0.844, 5.591], [8.775, 6.907, 8.44], [0.527, 10.462, 7.808], [0.204, 7.374, 9.826], [4.874, 10.419, 8.963], [8.428, 1.819, 5.901], [1.009, 4.003, 2.182], [9.629, 1.073, 2.488], [4.622, 5.212, 3.252], [2.555, 6.332, 10.472], [8.254, 4.256, 2.149], [2.326, 6.217, 2.36], [4.667, 0.272, 3.761], [6.824, 8.235, 3.306], [1.447, 5.171, 8.124], [6.463, 1.534, 7.515], [7.734, 7.184, 0.032], [0.924, 8.216, 1.673], [5.67, 2.951, 4.984], [6.321, 6.113, 4.72], [7.178, 9.158, 8.615], [8.743, 10.097, 6.862], [5.674, 7.006, 1.678], [7.594, 3.485, 9.682], [4.264, 3.465, 8.031], [3.643, 8.408, 1.267], [1.36, 7.879, 4.564], [7.57, 0.984, 0.605], [4.389, 0.888, 6.181], [2.744, 1.493, 8.725], [6.098, 5.459, 8.901], [10.269, 3.299, 4.513], [10.263, 9.71, 3.98], [2.156, 9.989, 2.912], [6.522, 7.232, 7.1], [8.759, 9.008, 1.865], [8.205, 4.697, 4.599], [5.033, 7.668, 9.723], [0.697, 2.769, 9.513], [7.895, 10.391, 4.41], [1.433, 1.2, 1.449], [10.566, 10.043, 10.503], [2.688, 3.437, 10.54], [9.756, 2.78, 0.634], [2.24, 1.554, 4.206], [3.456, 2.896, 2.373], [7.388, 4.355, 6.943], [7.713, 2.054, 3.633], [1.765, 2.843, 6.835], [9.823, 4.993, 9.39], [0.574, 7.983, 7.328], [6.116, 9.613, 0.431], [9.754, 5.481, 6.375], [10.218, 5.942, 1.107], [2.481, 9.385, 9.726], [6.205, 2.903, 1.887], [5.521, 2.082, 9.672], [8.836, 1.171, 8.974], [2.205, 4.344, 4.557], [4.791, 4.848, 0.416], [8.372, 7.881, 5.644], [9.503, 6.853, 3.54], [2.756, 9.62, 6.013], [5.987, 9.657, 5.948], [9.861, 2.985, 7.492], [3.982, 0.631, 0.948]], "Ta": [[9.414, 3.107, 9.38], [2.305, 3.475, 8.513], [2.378, 8.043, 3.051], [10.556, 6.291, 7.867], [8.676, 8.519, 3.764], [4.424, 1.327, 8.012], [8.135, 2.275, 1.764]], "Ti": [[9.69, 0.813, 7.319], [4.095, 9.695, 0.051], [0.824, 9.202, 9.207], [6.272, 3.815, 8.401], [4.23, 6.582, 0.324], [9.02, 3.638, 5.936], [1.13, 2.827, 0.777], [7.6, 6.125, 5.999], [6.986, 8.33, 1.334], [6.675, 7.257, 8.983], [9.287, 0.884, 4.32], [3.176, 0.994, 2.771], [1.408, 2.871, 5.077], [4.343, 9.78, 5.155]], "Zr": [[0.851, 9.477, 5.851], [6.91, 0.327, 9.483], [9.902, 4.983, 2.936], [6.433, 1.177, 5.403], [4.605, 2.92, 0.629], [6.359, 4.116, 3.624], [0.221, 10.171, 1.763]]}}, "structure_relaxed_by_dft": {"cubic_cell_side_angstrom": 10.685, "positions_angstrom": {"Al": [[2.916, 4.593, 3.003], [1.124, 6.73, 0.71], [9.321, 6.502, 10.316], [5.405, 6.968, 3.465], [7.405, 8.909, 6.822]], "O": [[4.136, 8.11, 4.044], [0.091, 0.842, 5.603], [8.785, 6.964, 8.464], [0.55, 10.476, 7.828], [0.213, 7.368, 9.836], [4.858, 10.422, 8.994], [8.443, 1.778, 5.942], [0.996, 4.003, 2.177], [9.637, 1.084, 2.486], [4.617, 5.222, 3.282], [2.565, 6.313, 10.501], [8.29, 4.254, 2.173], [2.322, 6.225, 2.361], [4.654, 0.274, 3.764], [6.819, 8.273, 3.298], [1.417, 5.178, 8.154], [6.449, 1.542, 7.538], [7.746, 7.184, 0.036], [0.948, 8.24, 1.65], [5.695, 2.962, 4.995], [6.376, 6.127, 4.698], [7.157, 9.176, 8.613], [8.799, 10.059, 6.887], [5.695, 6.987, 1.702], [7.581, 3.452, 9.702], [4.279, 3.451, 8.069], [3.664, 8.415, 1.278], [1.35, 7.902, 4.544], [7.586, 0.996, 0.604], [4.403, 0.871, 6.194], [2.702, 1.493, 8.679], [6.179, 5.466, 8.865], [10.239, 3.241, 4.517], [10.273, 9.746, 3.957], [2.139, 10.01, 2.922], [6.573, 7.24, 7.092], [8.753, 9.035, 1.853], [8.25, 4.715, 4.612], [5.07, 7.636, 9.751], [0.691, 2.831, 9.528], [7.92, 10.416, 4.41], [1.412, 1.203, 1.449], [10.54, 10.048, 10.501], [2.716, 3.39, 10.551], [9.761, 2.768, 0.611], [2.237, 1.576, 4.211], [3.457, 2.912, 2.385], [7.398, 4.317, 6.933], [7.738, 2.077, 3.667], [1.799, 2.897, 6.824], [9.776, 5.0, 9.379], [0.576, 7.999, 7.326], [6.122, 9.638, 0.444], [9.723, 5.493, 6.406], [10.237, 5.94, 1.104], [2.459, 9.415, 9.794], [6.223, 2.916, 1.907], [5.507, 2.044, 9.713], [8.85, 1.166, 8.97], [2.114, 4.375, 4.544], [4.82, 4.851, 0.368], [8.387, 7.898, 5.622], [9.506, 6.878, 3.521], [2.759, 9.626, 6.001], [6.029, 9.677, 5.929], [9.889, 2.963, 7.491], [3.972, 0.625, 0.972]], "Ta": [[9.407, 3.102, 9.383], [2.296, 3.483, 8.534], [2.402, 8.063, 3.04], [10.564, 6.318, 7.886], [8.674, 8.561, 3.753], [4.413, 1.314, 8.034], [8.153, 2.286, 1.776]], "Ti": [[9.726, 0.792, 7.328], [4.095, 9.72, 0.062], [0.81, 9.221, 9.229], [6.272, 3.807, 8.411], [4.246, 6.584, 0.339], [8.985, 3.613, 5.968], [1.136, 2.84, 0.775], [7.66, 6.139, 5.99], [6.978, 8.335, 1.327], [6.722, 7.276, 8.984], [9.319, 0.911, 4.326], [3.161, 0.994, 2.784], [1.37, 2.874, 5.083], [4.358, 9.805, 5.174]], "Zr": [[0.851, 9.472, 5.837], [6.923, 0.348, 9.499], [9.932, 5.004, 2.97], [6.457, 1.177, 5.409], [4.623, 2.927, 0.651], [6.389, 4.137, 3.643], [0.212, 10.183, 1.762]]}}, "run_times": ["melt and quench on the learned potential PET-MAD-S 1.6 (with VASP's single points, to correct its pressure), 6 runs (97 to 104 atoms): 7,873 to 8,875 s each on 4 vCPUs (AMD EPYC).", "r²SCAN+rVV10 relaxation in VASP, 6 runs (97 to 104 atoms): 266 to 3,216 s each on 16 vCPUs (AMD EPYC, Intel Xeon).", "r²SCAN response to a field in VASP, 4 runs (97 to 100 atoms): 1,732 to 2,848 s each on 16 vCPUs (AMD EPYC).", "r²SCAN+rVV10 force constants in VASP, 4 runs (97 to 100 atoms): 522 to 1,176 s each on 16 vCPUs (AMD EPYC, Intel Xeon).", "r²SCAN+rVV10 elastic constants in VASP, 6 runs (97 to 104 atoms): 957 to 3,424 s each on 16 vCPUs (AMD EPYC, Intel Xeon).", "HSE06 levels in VASP, 4 runs (97 to 100 atoms): 164 to 488 s each on 16 vCPUs (AMD EPYC, Intel Xeon).", "r²SCAN optical spectrum in VASP, 4 runs (97 to 100 atoms): 752 to 1,062 s each on 16 vCPUs (AMD EPYC).", "r²SCAN response to a field in VASP (again, by damped steps, as the Born charges had missed their sum rule) (100 atoms): 1,764 s on 16 vCPUs (Intel Xeon)."]}